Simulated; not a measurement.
{"formula": "HfTiRuRh", "space_group": "P4mm", "property": "orbital make-up of the electronic states", "method": {"name": "r²SCAN, with Löwdin's projections of the states", "program": "our DFT code", "known_error": "In our tests on 61 crystals, our DFT code and VASP agreed within 0.05 eV on a centre and 1 point on a share nine times in ten, but another choice of orbitals often changes a share by 10 to 60% of itself, and typically moves a centre by 0.1 eV, or by 0.3 for an early metal's d and 0.7 for a metal's p."}, "notes": ["Our DFT code projects the states on free atoms' orbitals, made orthogonal by Löwdin's method, and our own script averages over energy, so counts and shares are approximate.", "A shell's centre is the mean energy of the middle 80% of its filled states, over all its element's atoms, and its marks are the means around their 10% and 90% points. Its count includes its share of the bonds, so a formally empty shell has one too.", "Energies are from the Fermi level, and states are counted down to −12 eV, or −17 for Hf 5d and Ti 3d. A shell may have gaps between its marks, so its centre is a mean and needn't be a level. Weight in a distant band can pull a mark far out, and the centre too.", "Densities of states are of both spins, and are converged to about 5%, except beside narrow peaks and in dips. Those at the Fermi level are averaged over about 0.1 eV, so beside a steep edge they take in its tail.", "The rest of the states lies in shells that aren't named, such as most elements' outer s, or in no orbital, as between the atoms. Most metals' empty p shells aren't projected on, so their neighbours' counts and shares take in part of that weight.", "These states are calculated without spin–orbit coupling, which would split Hf 5d."], "structure": {"cell": {"a": 3.181, "c": 6.245}, "sites": [["Hf", "1a", 0, 0, 0], ["Ti", "1a", 0, 0, 0.4973], ["Ru", "1b", 0.5, 0.5, 0.2607], ["Rh", "1b", 0.5, 0.5, 0.7391]], "relaxed_in": "r²SCAN", "starting_structure": "a calculated one from the Alexandria database"}, "values": {"filled_shells": {"Hf 5d": {"electrons_per_atom": 2.9, "centre_eV": -3.45, "lower_mark_eV": -5.2, "upper_mark_eV": -1.1}, "Ti 3d": {"electrons_per_atom": 2.7, "centre_eV": -2.88, "lower_mark_eV": -4.8, "upper_mark_eV": -0.6}, "Ru 4d": {"electrons_per_atom": 7.4, "centre_eV": -3.24, "lower_mark_eV": -4.8, "upper_mark_eV": -1.9}, "Rh 4d": {"electrons_per_atom": 8.3, "centre_eV": -3.57, "lower_mark_eV": -5.0, "upper_mark_eV": -1.9}}, "states_at_the_fermi_level_per_eV_per_atom": 0.67, "mean_states_per_eV_per_atom_in_ranges_from_the_fermi_level": {"−1.5 to 0 eV": 0.34, "−0.3 to 0 eV": 0.6, "0 to 0.3 eV": 0.94, "0 to 1.5 eV": 1.49}, "shares_at_the_fermi_level_percent": {"Ti 3d": 35, "Rh 4d": 24, "Hf 5d": 17, "Ru 4d": 13, "the rest": 11}, "states_at_the_fermi_level_per_eV_per_atom_of_its_element": {"Hf 5d": 0.46, "Ti 3d": 0.94, "Ru 4d": 0.36, "Rh 4d": 0.64}}, "ground_state": {"method": "r²SCAN", "program": "our DFT code", "energy_above_hull_meV_per_atom": 76, "magnetic_order": "none"}, "notes_on_the_results": {"notes": ["Within 1.5 eV of the Fermi level the density of states, per eV and atom and averaged over about 0.1 eV, is highest (1.83) at +1.30 eV. Within 1.5 eV of the Fermi level it is lowest (0.20) at −0.55 eV."]}, "run_times": {"this_property": ["Our DFT code, r²SCAN single point with density of states (4 atoms, 726 k-points, 4,851-point k-mesh for the density of states): 46 s on 4 vCPUs (AMD EPYC)."]}}